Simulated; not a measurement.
{"formula": "C28H22CuN8O6", "space_group": "P-1", "property": "electric field gradients and quadrupole couplings", "method": {"name": "r²SCAN+rVV10", "program": "dft", "known_error": "In our tests on 74 crystals, none a known magnet or with a U, 83 quadrupole couplings lay typically 10% from the measured ones, but small ones can be far off, and in four salts with nearly degenerate d orbitals Fe's Mössbauer splittings were mostly 1.6 to 3 times too large."}, "notes": ["The gradients are for atoms at rest. Vzz is the tensor's principal value of largest size. A coupling is the size of eQVzz/h, for the isotope's tabulated quadrupole moment Q (Stone, IAEA, INDC(NDS)-0833, 2021). A site's number counts its element's sites in the structure's order.", "The gradients are those of the magnetic state, whose order, uneven filling of the orbitals or slight distortion can give a site a gradient or an asymmetry that the structure's symmetry forbids. Where it makes a site's atoms differ, the largest is given. An NQR line leaves out the hyperfine field of that order, which would split it.", "Our tests had no ²H, and no ¹⁴N in a molecule. Where water or a CH₃, NH₃ or NH₄ group turns, a measured coupling is an average, and can be far smaller.", "The remaining notes are on the crystal's structure and ground state.", "r²SCAN binds monovalent Cu in oxides too weakly against divalent Cu and the metal, by about 0.1 eV for each Cu atom in our test against measurement. So it makes Cu₂O unstable against CuO and Cu, though the real one is stable.", "Without a U, the gap in r²SCAN+rVV10 of a compound with moments on an open d shell can be several times too narrow.", "r²SCAN+rVV10 can choose the wrong magnetic order, or give one to a crystal that really has none."], "caution": "Some of these results are doubtful; see the notes after them.", "structure": {"cell": {"a": 6.569, "b": 8.713, "c": 10.794, "alpha": 99.99, "beta": 97.33, "gamma": 93.04}, "sites": [["Cu", "1a", 0, 0, 0], ["C", "2i", 0.0975, 0.6912, 0.3893], ["C", "2i", 0.1077, 0.1552, 0.2631], ["C", "2i", 0.1187, 0.2959, 0.4821], ["C", "2i", 0.22, 0.2475, 0.3709], ["C", "2i", 0.2324, 0.2099, 0.8869], ["C", "2i", 0.2727, 0.7146, 0.3234], ["C", "2i", 0.3151, 0.5996, 0.2248], ["C", "2i", 0.3874, 0.152, 0.1538], ["C", "2i", 0.395, 0.237, 0.8068], ["C", "2i", 0.4026, 0.852, 0.3593], ["C", "2i", 0.4252, 0.2937, 0.3669], ["C", "2i", 0.4329, 0.1236, 0.7054], ["C", "2i", 0.481, 0.6233, 0.1619], ["C", "2i", 0.5089, 0.244, 0.2569], ["O", "2i", 0.1374, 0.6179, 0.8941], ["O", "2i", 0.1612, 0.3232, 0.9506], ["O", "2i", 0.1828, 0.0665, 0.8897], ["N", "2i", 0.0548, 0.4234, 0.653], ["N", "2i", 0.0609, 0.7743, 0.4986], ["N", "2i", 0.1884, 0.1096, 0.156], ["N", "2i", 0.1946, 0.4172, 0.5723], ["H", "2i", 0.0518, 0.8819, 0.7377], ["H", "2i", 0.034, 0.6581, 0.9465], ["H", "2i", 0.0759, 0.5045, 0.7364], ["H", "2i", 0.1688, 0.5207, 0.9243], ["H", "2i", 0.2195, 0.491, 0.1969], ["H", "2i", 0.333, 0.0169, 0.6772], ["H", "2i", 0.333, 0.7232, 0.7512], ["H", "2i", 0.3691, 0.9396, 0.4367], ["H", "2i", 0.4495, 0.1113, 0.0669], ["H", "2i", 0.4865, 0.4678, 0.9127], ["H", "2i", 0.5174, 0.3676, 0.4476]], "relaxed_in": "r²SCAN+rVV10", "starting_structure": "a measured one from the Crystallography Open Database"}, "values": {"sites": {"Cu": {"Vzz_1e21_V_per_m2": -2.98, "asymmetry": 0.69, "Vzz_axis": "at 82° to its shortest bond (to O)", "isotope": "63Cu", "quadrupole_coupling_size_MHz": 15.8, "highest_NQR_line_MHz": 8.53}, "C1": {"Vzz_1e21_V_per_m2": -2.02, "asymmetry": 0.27}, "C2": {"Vzz_1e21_V_per_m2": 3.09, "asymmetry": 0.95}, "C3": {"Vzz_1e21_V_per_m2": -1.36, "asymmetry": 0.74}, "C4": {"Vzz_1e21_V_per_m2": 2.58, "asymmetry": 0.38}, "C5": {"Vzz_1e21_V_per_m2": 3.62, "asymmetry": 0.51}, "C6": {"Vzz_1e21_V_per_m2": 2.51, "asymmetry": 0.64}, "C7": {"Vzz_1e21_V_per_m2": 2.89, "asymmetry": 0.15}, "C8": {"Vzz_1e21_V_per_m2": 2.88, "asymmetry": 0.99}, "C9": {"Vzz_1e21_V_per_m2": 2.25, "asymmetry": 0.61}, "C10": {"Vzz_1e21_V_per_m2": 2.88, "asymmetry": 0.15}, "C11": {"Vzz_1e21_V_per_m2": 4.1, "asymmetry": 0.12}, "C12": {"Vzz_1e21_V_per_m2": 3.3, "asymmetry": 0.1}, "C13": {"Vzz_1e21_V_per_m2": 3.23, "asymmetry": 0.1}, "C14": {"Vzz_1e21_V_per_m2": 3.2, "asymmetry": 0.11}, "O1": {"Vzz_1e21_V_per_m2": -13.0, "asymmetry": 0.83, "isotope": "17O", "quadrupole_coupling_size_MHz": 8.03, "highest_NQR_line_MHz": 2.19}, "O2": {"Vzz_1e21_V_per_m2": -12.5, "asymmetry": 0.55, "isotope": "17O", "quadrupole_coupling_size_MHz": 7.73, "highest_NQR_line_MHz": 2.2}, "O3": {"Vzz_1e21_V_per_m2": 10.9, "asymmetry": 0.63, "isotope": "17O", "quadrupole_coupling_size_MHz": 6.72, "highest_NQR_line_MHz": 1.89}, "N1": {"Vzz_1e21_V_per_m2": 5.33, "asymmetry": 0.95, "isotope": "14N", "quadrupole_coupling_size_MHz": 2.63, "highest_NQR_line_MHz": 2.6}, "N2": {"Vzz_1e21_V_per_m2": -7.74, "asymmetry": 0.12, "isotope": "14N", "quadrupole_coupling_size_MHz": 3.83, "highest_NQR_line_MHz": 2.98}, "N3": {"Vzz_1e21_V_per_m2": -5.21, "asymmetry": 0.1, "isotope": "14N", "quadrupole_coupling_size_MHz": 2.57, "highest_NQR_line_MHz": 1.99}, "N4": {"Vzz_1e21_V_per_m2": -8.87, "asymmetry": 0.71, "isotope": "14N", "quadrupole_coupling_size_MHz": 4.38, "highest_NQR_line_MHz": 4.06}, "H1": {"Vzz_1e21_V_per_m2": 2.81, "asymmetry": 0.06, "isotope": "2H", "quadrupole_coupling_size_MHz": 0.194, "highest_NQR_line_MHz": 0.149}, "H2": {"Vzz_1e21_V_per_m2": 3.5, "asymmetry": 0.12, "isotope": "2H", "quadrupole_coupling_size_MHz": 0.242, "highest_NQR_line_MHz": 0.189}, "H3": {"Vzz_1e21_V_per_m2": 2.6, "asymmetry": 0.18, "isotope": "2H", "quadrupole_coupling_size_MHz": 0.18, "highest_NQR_line_MHz": 0.143}, "H4": {"Vzz_1e21_V_per_m2": 3.44, "asymmetry": 0.13, "isotope": "2H", "quadrupole_coupling_size_MHz": 0.238, "highest_NQR_line_MHz": 0.186}, "H5": {"Vzz_1e21_V_per_m2": 2.86, "asymmetry": 0.08, "isotope": "2H", "quadrupole_coupling_size_MHz": 0.198, "highest_NQR_line_MHz": 0.152}, "H6": {"Vzz_1e21_V_per_m2": 2.83, "asymmetry": 0.06, "isotope": "2H", "quadrupole_coupling_size_MHz": 0.196, "highest_NQR_line_MHz": 0.15}, "H7": {"Vzz_1e21_V_per_m2": 2.87, "asymmetry": 0.05, "isotope": "2H", "quadrupole_coupling_size_MHz": 0.198, "highest_NQR_line_MHz": 0.151}, "H8": {"Vzz_1e21_V_per_m2": 2.87, "asymmetry": 0.05, "isotope": "2H", "quadrupole_coupling_size_MHz": 0.199, "highest_NQR_line_MHz": 0.152}, "H9": {"Vzz_1e21_V_per_m2": 2.86, "asymmetry": 0.06, "isotope": "2H", "quadrupole_coupling_size_MHz": 0.197, "highest_NQR_line_MHz": 0.151}, "H10": {"Vzz_1e21_V_per_m2": 2.95, "asymmetry": 0.04, "isotope": "2H", "quadrupole_coupling_size_MHz": 0.204, "highest_NQR_line_MHz": 0.155}, "H11": {"Vzz_1e21_V_per_m2": 2.84, "asymmetry": 0.03, "isotope": "2H", "quadrupole_coupling_size_MHz": 0.196, "highest_NQR_line_MHz": 0.148}}}, "ground_state": {"method": "r²SCAN+rVV10", "program": "dft", "energy_above_hull_meV_per_atom": 209, "magnetic_order": "ferromagnetic", "kind_of_order_is_decided_in_this_method": false}, "notes_on_the_results": {"notes": ["By Löwdin's projections, Cu's d orbitals hold 9.33 electrons, and dxy + dx²−y² − (dxz + dyz)/2 − dz² is −0.53, with z along the axis of Vzz. These counts move charge from anions to cations, so they compare only between sites with like neighbours, and to about 0.03 electron. A positive imbalance makes Vzz more positive, but uneven p orbitals, which aren't counted, often outweigh it.", "Where the asymmetry is near 1, Vzz's sign and axis say little.", "The remaining notes are on the crystal's structure and ground state.", "Its volume ends 8% smaller than in the measured structure from which it began. The calculation leaves out thermal and zero-point expansion.", "The magnetic order is undecided, since the lowest states are too close to rank with confidence."]}, "run_times": {"this_property": ["r²SCAN+rVV10 single point with electric field gradients (65 atoms, 96 k-points, spin-polarised): 2.0 min on 16 vCPUs (AMD EPYC).", "r²SCAN+rVV10 single point (65 atoms, 96 k-points, spin-polarised): 2.5 min on 16 vCPUs (AMD EPYC).", "Together these used 73 vCPU-minutes."]}}